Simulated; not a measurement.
{"formula": "SrFe12O19", "space_group": "P6_3/mmc", "property": "the optical frequencies, with the atoms that move in each", "method": {"name": "lattice dynamics at Γ, starting from the crystal as relaxed in RPBE", "program": "our DFT code", "run_in": "RPBE", "as_run": ["Our DFT code calculated the vibrations at Γ by perturbation theory in RPBE, for the relaxed crystal, in its magnetic order."], "in_general": "The harmonic frequencies at the zone centre of the primitive cell are calculated in the ground state's own method and magnetic order, for a metal or an insulator. They leave out the longitudinal shift, anharmonicity and the rest of the zone, so they can't show that a crystal is stable. Against 15 or more crystals' measurements, r²SCAN's and HSE06's highest frequency was typically 2 or 3% off, more if soft. Our DFT code gives the force constants, or VASP the forces on displaced atoms, from which our own scripts take them. The scripts impose the crystal's symmetry and the acoustic sum rule, and find the modes.", "caveats": ["An imaginary frequency means that in RPBE the crystal would distort along that vibration."]}, "notes": ["Our DFT code calculated the vibrations at Γ by perturbation theory in RPBE, for the relaxed crystal, in its magnetic order."], "caution": "Some of these results are doubtful; see the notes after them.", "structure": {"cell": {"a": 5.933, "c": 23.461}, "sites": [["Sr", "2c", "1/3", "2/3", 0.25], ["Fe", "2a", 0, 0, 0], ["Fe", "2b", 0, 0, 0.25], ["Fe", "4f", "1/3", "2/3", 0.5259], ["Fe", "4f", "1/3", "2/3", 0.6904], ["Fe", "12k", 0.1694, 0.3388, 0.1089], ["O", "4e", 0, 0, 0.1513], ["O", "4f", "1/3", "2/3", 0.0556], ["O", "6h", 0.8185, 0.637, 0.25], ["O", "12k", 0.1589, 0.3178, 0.552], ["O", "12k", 0.4982, 0.9964, 0.1519]], "relaxed_in": "RPBE", "starting_structure": "a measured one from the Crystallography Open Database"}, "values": {"lowest_optical_vibration_at_Γ_in_cm⁻¹": -53, "highest_vibration_at_Γ_without_the_longitudinal_shift_in_cm⁻¹": 599}, "notes_on_the_results": {"notes": ["Optical vibrations at Γ in cm⁻¹, each with the element that has the largest share of its kinetic energy: 53i (90% Fe), 40i (88% Fe), 36 (×2, 70% Fe), 43 (×2, 51% Sr), 55 (×2, 87% Sr), 63 (×2, 45% Sr), 68 (×2, 77% Fe), 70 (67% Fe), 71 (66% Fe), 81 (69% Fe), 82 (84% Sr), 82 (83% Sr), 84 (95% Fe), 85 (96% Fe), 96 (×2, 77% Fe), 103 (×2, 87% Fe), 112 (71% O), 112 (70% O), 117 (73% Fe), 126 (×2, 67% Fe), 130 (×2, 77% Fe), 132 (×2, 89% Fe), 140 (×2, 93% Fe), 141 (×2, 82% Fe), 144 (×2, 88% Fe), 149 (×2, 92% Fe), 150 (×2, 93% Fe), 168 (87% Fe), 170 (74% Fe), 176 (×2, 61% Fe), 179 (×2, 54% Fe), 184 (92% Fe), 187 (×2, 72% Fe), 191 (86% Fe), 193 (85% Fe), 194 (×2, 58% O), 197 (81% Fe), 200 (×2, 50% O), 203 (×2, 85% O), 204 (×2, 66% O), 217 (×2, 51% Fe), 220 (×2, 64% Fe), 228 (99% O), 228 (99% O), 233 (×2, 75% O), 233 (78% Fe), 236 (×2, 87% O), 236 (×2, 87% O), 244 (×2, 60% O), 253 (57% O), 258 (×2, 76% Fe), 261 (83% Fe), 267 (99% O), 267 (99% O), 273 (×2, 61% Fe), 276 (74% Fe), 285 (×2, 56% Fe), 290 (52% O), 294 (81% Fe), 297 (68% Fe), 297 (×2, 66% O), 301 (73% Fe), 305 (×2, 60% O), 306 (×2, 68% Fe), 308 (50% Fe), 310 (×2, 80% O), 311 (×2, 85% O), 314 (57% Fe), 315 (×2, 80% Fe), 321 (×2, 77% O), 328 (×2, 87% O), 332 (×2, 94% O), 340 (×2, 92% O), 343 (75% O), 352 (66% O), 353 (×2, 90% O), 353 (×2, 91% O), 354 (×2, 90% O), 354 (×2, 90% O), 358 (97% O), 358 (97% O), 361 (97% O), 361 (97% O), 361 (73% O), 380 (59% O), 388 (55% O), 391 (77% O), 395 (×2, 90% O), 396 (×2, 90% O), 397 (×2, 84% O), 398 (×2, 85% O), 404 (59% O), 409 (64% O), 425 (83% O), 427 (79% O), 438 (91% O), 439 (81% O), 450 (89% O), 461 (×2, 89% O), 462 (×2, 95% O), 464 (×2, 89% O), 465 (×2, 95% O), 478 (×2, 87% O), 479 (×2, 86% O), 485 (×2, 87% O), 488 (×2, 88% O), 500 (87% O), 508 (×2, 90% O), 512 (85% O), 513 (85% O), 513 (×2, 88% O), 515 (85% O), 525 (×2, 96% O), 528 (×2, 96% O), 530 (×2, 86% O), 531 (×2, 88% O), 560 (96% O), 561 (96% O), 566 (93% O), 567 (93% O), 574 (98% O), 575 (97% O), 578 (98% O), 579 (99% O), 599 (99% O), 599 (98% O). In a polar crystal these are the transverse frequencies.", "An imaginary frequency means that in RPBE the crystal would distort along that vibration. Moving the atoms along the vibration at 53i cm⁻¹ would lower the space group to P6_3mc.", "By site, the lowest vibration's kinetic energy is 88% Fe2.", "With an imaginary vibration, no element's frequency in step with its copies is given, nor the root mean square of all."]}, "run_times": {"this_calculation": ["Our DFT code, RPBE DFPT Γ-point phonons with their ground state (64 atoms, 98 k-points, spin-polarised): 6.2 h on 32 vCPUs (AMD EPYC)."]}}